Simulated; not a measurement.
{"formula": "(NH4)2Co(SO4)2·6H2O", "space_group": "P2_1/c", "property": "effective masses", "method": {"name": "r²SCAN+U+rVV10 without spin–orbit coupling or phonons, as the bare bands' conductivity masses, averaged over each edge's carriers at 300 K", "program": "The DFT code and BoltzTraP2 26.3.1"}, "notes": ["A carrier's mass is the harmonic mean over directions.", "The distance to the next band is the least at one k-point, among the states within 0.1 eV of the edge.", "A density-of-states mass is that of one band with both spins which would hold as many carriers.", "The moments are held in their order, which a real crystal may have lost at 300 K. Another order, even of nearly the same energy, can halve or double a heavy mass.", "Values are capped at 50 mₑ. A heavier mass is only rough, and the interpolation's noise can make it far too light.", "These masses can depend strongly on the U, and with the same U two codes differed by a quarter in one of our tests. Real carriers in such a crystal may hop as small polarons, which are left out.", "Coordinates of k are in the reciprocal axes of the conventional cell.", "The remaining notes are on the crystal's structure and ground state.", "In our tests on oxides, the gap in r²SCAN with a U missed measured ones by 0.5 eV on average, and was about as often too wide as too narrow.", "r²SCAN+U+rVV10 can choose the wrong magnetic order, or give one to a crystal that really has none."], "caution": "Some of these results are doubtful; see the notes after them.", "structure": {"cell": {"a": 6.232, "b": 12.236, "c": 9.062, "beta": 107.18}, "sites": [["N", "4e", 0.3522, 0.1617, 0.6435], ["H", "4e", -0.0095, 0.1901, 0.8575], ["H", "4e", 0.0595, 0.5971, 0.7684], ["H", "4e", 0.089, 0.1193, 0.2608], ["H", "4e", 0.1889, 0.1714, 0.576], ["H", "4e", 0.3162, 0.0857, 0.2291], ["H", "4e", 0.3271, 0.6478, 0.5245], ["H", "4e", 0.343, 0.5593, 0.405], ["H", "4e", 0.3767, 0.0808, 0.6774], ["H", "4e", 0.3875, 0.2115, 0.7385], ["H", "4e", 0.4536, 0.1818, 0.5756], ["Co", "2a", 0, 0, 0], ["S", "4e", 0.2671, 0.6278, 0.0843], ["O", "4e", 0.032, 0.1155, 0.8375], ["O", "4e", 0.0582, 0.6734, 0.1075], ["O", "4e", 0.1611, 0.109, 0.1795], ["O", "4e", 0.2161, 0.5591, 0.9456], ["O", "4e", 0.3051, 0.5696, 0.5015], ["O", "4e", 0.3884, 0.5618, 0.2217], ["O", "4e", 0.4164, 0.7202, 0.0703]], "relaxed_in": "r²SCAN+U+rVV10 (U = 2.3 eV on Co)", "starting_structure": "a measured one from the Crystallography Open Database"}, "values": {"electron_mass_mₑ": "over 50", "electron_masses_by_direction_mₑ": {"at 2° from c": "over 50", "at 2° from the normal to the bc plane": "over 50", "along b": "over 50"}, "electron_density_of_states_mass_mₑ": 23, "effective_density_of_conduction_states_at_300_K_per_cm3": 2.8e+21, "conduction_bottom_at": "zone-boundary point k = (0, 0.5, 0.5)", "distance_to_the_next_conduction_band_of_its_spin_eV": 0.0, "distance_to_the_conduction_bottom_of_the_other_spin_eV": 0.74, "hole_mass_mₑ": "over 50", "hole_masses_by_direction_mₑ": {"at 2° from c": "over 50", "at 2° from the normal to the bc plane": "over 50", "along b": "over 50"}, "hole_density_of_states_mass_mₑ": 17, "effective_density_of_valence_states_at_300_K_per_cm3": 1.8e+21, "valence_top_at": "zone-boundary point k = (0.5, 0, 0)", "distance_to_the_next_valence_band_of_its_spin_eV": 0.0, "distance_to_the_valence_top_of_the_other_spin_eV": 0.39}, "ground_state": {"method": "r²SCAN+U+rVV10", "program": "dft", "energy_above_hull_meV_per_atom": 0, "magnetic_order": "ferromagnetic", "kind_of_order_is_decided_in_this_method": false}, "notes_on_the_results": {"notes": ["The conduction band comes within 0.02 eV of its bottom at the zone-boundary point k = (0.5, 0, 0) too.", "Electrons, whose edge lies at the zone-boundary point k = (0, 0.5, 0.5): 3000 mₑ at 2° from c, 38000 at 2° from the normal to the bc plane and 59000 along b, with a harmonic mean of 7900. Their band comes within 0.02 eV of that edge at the zone-boundary point k = (0.5, 0, 0), where the gap counts as direct. Their density-of-states mass, that of one band with both spins which would hold as many carriers as all their valleys do, is 23.2 mₑ. Two bands of one spin meet at the edge, to within 5 meV. The other spin's edge lies about 0.74 eV higher.", "Holes, whose edge lies at the zone-boundary point k = (0.5, 0, 0): 66 mₑ at 2° from c, 1500 at 2° from the normal to the bc plane and 2000 along b, with a harmonic mean of 180. Their density-of-states mass, that of one band with both spins which would hold as many carriers as all their valleys do, is 17.4 mₑ. At the edge's own wavevector, the next band of its spin lies 0.01 eV lower. Among the states within 0.1 eV of the edge, that vertical distance falls to zero. The other spin's edge lies about 0.39 eV lower.", "The remaining notes are on the crystal's structure and ground state.", "The magnetic order is undecided, since the lowest states are too close to rank with confidence."], "on_the_method": {"known_error": "We have no test on magnets or on crystals of molecules or on bands as narrow as its electrons' and holes', whose masses depend strongly on the functional and the U, and whose real carriers often hop as small polarons."}}, "run_times": {"this_property": ["r²SCAN+U+rVV10 single point with band energies, 5 runs (78 atoms, 72 k-points, spin-polarised): from 64 s (bands at 1 k-point) to 9.5 min (bands at 320 k-points) on 16 vCPUs (Intel Xeon), summing to 19 min.", "BoltzTraP2, band interpolation and Boltzmann transport (78 atoms, 8 bands, 32 irreducible k-points): 3 s on 4 vCPUs (AMD EPYC).", "Together these used 5.1 vCPU-hours."]}}